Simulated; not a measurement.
{"material": "amorphous SiO₂/largely crystalline HfO₂ with an oxide layer of 75% Ce and 25% Nb", "family": "dipole layers between amorphous silica and largely crystalline hafnia", "design": {"dopant": "Nb", "codopant": "Ce", "share": 75}, "added_cations_1e14_per_cm2": {"Ce": 5.44, "Nb": 1.81}, "method": "Learned potentials made this structure. NEP89 quenched the two films, and PET-MAD relaxed them, and then, with every mass set to 25 u, melted the middle of the stack at 5000 K, held it at 3200 K for 4.5 ps, cooled it to 1400 K in 9 ps and then to 100 K, and relaxed it. r²SCAN at 500 eV (PAW, Γ point, dipole correction) then relaxed it for up to 12 steps, towards 0.12 eV/Å. Atoms tagged 0 stayed where the potentials put them, and those tagged 2 moved as one body. The undoped stacks' and crystalline oxides' values were calculated beforehand in the DFT code, with the same PAW files. A threshold shift is the vacuum step of a blank, which is the same stack with a layer of HfO₂, less this stack's.", "check_against_measurements": "This method missed its check: for six elements, differences between mean shifts were 0.32 V off, where 0.25 was allowed and predicting no change gives 0.44. That supports a large change's direction, and not its size. The other quantities are unchecked. No measured shift was compared for Ce. No measured shift was compared for Nb.", "limits": "There is no silicon channel, gate metal or fixed charge, and the layer was put at the interface by hand. The potentials have no explicit long-range electrostatics. PET-MAD's energies favour large dipoles more than r²SCAN's do, so it probably exaggerates differences between layers. The slab's free faces can set its gap. The melt's height is fixed by an assumed volume for each oxide, which the added thickness mostly repeats.", "note": "This is one small glass. Its step scatters from glass to glass by 0.6 to 1.2 V, depending on the layer, so only the mean of many is a prediction. A state's shares are as the DFT code divides it among the atoms, and another division would give other shares.", "zero_of_the_shifts": "The blank only adds HfO₂ to HfO₂, which should shift nothing, yet its vacuum step lies 0.26 ± 0.05 V from that of the stack with no layer, for an unknown cause. So the zero of these shifts is unsure by about that much, and those from the blank were mostly more negative than the measured ones.", "threshold_shift_of_all_cells_V": {"mean": -0.548, "standard_error": 0.058, "cells": 121, "mean_from_the_stack_with_no_layer": -0.285}, "r2SCAN": {"vacuum_step_hafnia_less_silica_eV": -0.736, "slab_gap_eV": 0.888, "highest_filled_state_shares": {"O": 0.95, "Si": 0.0, "Hf": 0.04, "Ce": 0.0, "Nb": 0.01}, "lowest_empty_state_shares": {"O": 0.04, "Si": 0.0, "Hf": 0.0, "Ce": 0.96, "Nb": 0.0}, "threshold_shift_V": -0.823, "largest_force_left_eV_per_angstrom": 0.061, "dopants": {"Ce": {"effective_coordination_number": 4.88, "oxygen_bond_angstrom": 2.214, "share_of_its_oxygens_on_Si": 0.48, "share_of_its_oxygens_on_Hf": 0.67}, "Nb": {"effective_coordination_number": 5.23, "oxygen_bond_angstrom": 1.965, "share_of_its_oxygens_on_Si": 0.0, "share_of_its_oxygens_on_Hf": 0.91}}, "Si_O_Si_bridges": 41, "oxygens_on_one_Si": 14, "O_O_bonds": 0}, "structure_from_the_learned_potentials": {"cell_angstrom": [10.5, 10.5, 29.0], "elements": "O O Si O O O O Si Si O O Si O O O Si O O Si Si Si O O Si O O O Si O O Si Si O O O O O Si Si O O O Si Si O O Si O O Si O O O O O O O O O Si O Si Si O O O O Si Si O O Si O Hf O Hf O Hf Hf O O Hf Hf O O O O Hf O O O O O O O Hf O Hf O Hf O Hf O O Hf O O Hf O O O Hf O Hf O O O O O Hf O O O Hf O O O O Hf Hf O Hf Hf Hf O O O Hf O O O O O Hf O Ce O O Nb O O Ce Ce O O O Ce O Ce O Nb Ce O O O O O O O", "tags": "0111010001010011100100100000110011000100101011101110101000011010111101111122111211212222112221121111121221112222222211111211121212211212222112221111111111111111111111111", "positions_angstrom": [[2.293, 9.936, 7.046], [7.628, 0.333, 9.996], [7.347, 6.974, 11.986], [2.898, 5.731, 10.594], [10.026, 10.475, 7.251], [0.962, 6.336, 12.217], [7.614, 9.796, 5.942], [3.198, 8.731, 6.451], [0.568, 2.601, 8.519], [4.445, 1.581, 12.495], [9.346, 1.275, 5.154], [4.104, 0.204, 11.726], [1.461, 1.271, 8.526], [9.196, 4.045, 5.285], [10.43, 1.837, 13.087], [7.246, 6.085, 9.347], [8.961, 6.78, 11.632], [6.15, 9.936, 8.098], [1.002, 10.329, 7.945], [8.853, 2.138, 13.167], [3.392, 6.002, 7.327], [3.493, 7.612, 7.604], [10.035, 4.428, 11.181], [0.441, 7.893, 5.651], [5.853, 1.203, 6.136], [0.282, 7.858, 7.293], [1.754, 5.787, 7.394], [6.083, 5.442, 6.593], [8.187, 7.414, 9.162], [4.996, 0.19, 10.361], [0.398, 6.431, 8.103], [9.341, 2.633, 6.074], [7.931, 4.58, 9.632], [3.693, 3.36, 10.785], [2.081, 8.043, 5.379], [0.166, 2.857, 6.977], [4.703, 9.292, 5.97], [3.007, 4.372, 9.707], [6.062, 10.117, 6.481], [10.09, 9.16, 5.07], [5.461, 3.976, 12.77], [6.029, 2.026, 8.597], [2.857, 4.158, 14.992], [9.2, 10.286, 5.846], [0.836, 9.488, 9.322], [1.583, 3.729, 9.183], [1.447, 9.526, 10.886], [9.614, 5.577, 7.507], [7.964, 8.333, 15.338], [4.141, 3.157, 12.358], [9.714, 2.558, 9.423], [6.267, 6.156, 8.036], [2.897, 3.126, 16.32], [4.55, 5.86, 6.126], [2.51, 0.193, 11.287], [10.116, 6.56, 5.139], [7.469, 5.895, 5.82], [5.995, 3.833, 6.597], [8.076, 2.392, 7.054], [6.175, 0.537, 9.316], [3.026, 3.43, 13.537], [9.087, 5.544, 5.931], [8.903, 3.523, 10.457], [3.85, 4.76, 8.297], [2.327, 8.19, 10.961], [1.381, 4.78, 15.047], [6.467, 6.345, 10.766], [2.46, 6.79, 11.768], [6.465, 2.39, 7.079], [8.27, 2.648, 11.696], [0.265, 6.542, 9.693], [10.303, 5.995, 11.192], [2.934, 4.746, 20.271], [4.476, 6.749, 16.543], [4.594, 0.606, 21.921], [8.086, 1.868, 23.5], [8.466, 5.498, 18.29], [3.232, 8.669, 14.339], [0.849, 0.983, 19.898], [6.332, 3.019, 23.929], [0.75, 7.786, 18.26], [0.88, 6.163, 19.762], [9.832, 4.454, 22.397], [9.881, 7.208, 20.414], [4.594, 5.856, 21.915], [9.839, 0.577, 23.874], [1.083, 0.611, 21.916], [4.588, 7.115, 23.497], [8.45, 3.12, 17.419], [9.196, 5.577, 15.592], [9.842, 8.269, 23.927], [8.09, 8.584, 22.113], [4.591, 8.583, 22.108], [6.196, 10.234, 20.168], [3.294, 7.025, 13.102], [4.587, 1.868, 23.5], [2.504, 2.082, 19.69], [4.477, 6.39, 19.812], [9.811, 9.984, 20.191], [3.019, 3.71, 18.499], [4.473, 9.59, 12.852], [1.084, 1.869, 23.498], [4.099, 5.177, 15.234], [1.083, 3.335, 22.107], [1.086, 7.119, 23.494], [9.654, 2.055, 19.724], [1.391, 9.172, 13.758], [7.967, 1.622, 16.001], [6.343, 0.578, 23.871], [4.586, 3.33, 22.105], [2.836, 5.826, 23.859], [9.839, 9.706, 22.4], [8.082, 5.861, 21.916], [2.835, 4.449, 22.394], [8.084, 3.334, 22.109], [1.078, 5.859, 21.913], [3.03, 0.193, 15.151], [3.985, 10.347, 17.965], [6.224, 7.278, 20.178], [8.144, 6.812, 16.644], [4.488, 7.79, 18.279], [2.836, 8.266, 23.925], [5.104, 8.174, 15.153], [4.404, 0.763, 19.707], [6.393, 6.038, 16.333], [6.337, 5.826, 23.873], [9.745, 4.591, 20.295], [6.336, 8.268, 23.93], [2.648, 8.748, 18.368], [6.342, 9.701, 22.402], [8.094, 0.611, 21.918], [8.025, 0.516, 19.741], [8.046, 6.608, 19.956], [6.335, 4.453, 22.399], [6.869, 4.683, 20.149], [9.834, 3.02, 23.927], [2.836, 0.577, 23.867], [8.088, 7.116, 23.501], [2.835, 3.018, 23.925], [6.206, 2.78, 15.748], [2.805, 7.952, 16.302], [1.089, 8.586, 22.103], [9.833, 5.827, 23.869], [2.84, 9.702, 22.4], [2.841, 9.976, 20.236], [8.84, 9.135, 10.266], [8.48, 8.071, 18.255], [6.419, 0.251, 15.901], [8.304, 3.638, 19.287], [7.319, 8.612, 11.956], [10.258, 9.346, 16.086], [6.707, 9.293, 14.167], [6.495, 4.561, 14.521], [10.138, 1.801, 15.901], [6.952, 6.43, 13.422], [2.633, 7.293, 19.886], [4.473, 1.273, 16.329], [8.413, 3.211, 14.35], [10.388, 4.043, 16.335], [4.602, 2.302, 18.343], [9.978, 9.287, 17.834], [0.68, 0.389, 14.533], [4.283, 5.258, 18.106], [10.483, 9.594, 11.589], [8.214, 0.786, 13.938], [8.563, 0.283, 17.771], [7.068, 2.221, 19.578], [1.174, 4.671, 18.192], [1.116, 10.382, 18.227]]}, "structure_after_r2SCAN": {"cell_angstrom": [10.5, 10.5, 29.0], "elements": "O O Si O O O O Si Si O O Si O O O Si O O Si Si Si O O Si O O O Si O O Si Si O O O O O Si Si O O O Si Si O O Si O O Si O O O O O O O O O Si O Si Si O O O O Si Si O O Si O Hf O Hf O Hf Hf O O Hf Hf O O O O Hf O O O O O O O Hf O Hf O Hf O Hf O O Hf O O Hf O O O Hf O Hf O O O O O Hf O O O Hf O O O O Hf Hf O Hf Hf Hf O O O Hf O O O O O Hf O Ce O O Nb O O Ce Ce O O O Ce O Ce O Nb Ce O O O O O O O", "tags": "0111010001010011100100100000110011000100101011101110101000011010111101111122111211212222112221121111121221112222222211111211121212211212222112221111111111111111111111111", "positions_angstrom": [[2.293, 9.936, 7.046], [7.567, 0.367, 10.02], [7.327, 7.051, 11.872], [2.869, 5.722, 10.552], [10.026, 10.475, 7.251], [0.943, 6.341, 12.184], [7.614, 9.796, 5.942], [3.198, 8.731, 6.451], [0.568, 2.601, 8.519], [4.479, 1.6, 12.404], [9.346, 1.275, 5.154], [4.04, 0.261, 11.607], [1.461, 1.271, 8.526], [9.196, 4.045, 5.285], [10.42, 1.904, 12.788], [7.266, 6.083, 9.296], [8.943, 6.828, 11.587], [6.15, 9.936, 8.098], [1.002, 10.329, 7.945], [8.858, 2.214, 12.962], [3.392, 6.002, 7.327], [3.493, 7.612, 7.604], [9.972, 4.456, 11.129], [0.441, 7.893, 5.651], [5.853, 1.203, 6.136], [0.282, 7.858, 7.293], [1.754, 5.787, 7.394], [6.083, 5.442, 6.593], [8.215, 7.398, 9.093], [4.877, 0.219, 10.225], [0.398, 6.431, 8.103], [9.341, 2.633, 6.074], [7.928, 4.578, 9.503], [3.761, 3.341, 10.657], [2.081, 8.043, 5.379], [0.166, 2.857, 6.977], [4.703, 9.292, 5.97], [2.994, 4.367, 9.67], [6.062, 10.117, 6.481], [10.09, 9.16, 5.07], [5.563, 3.989, 12.611], [6.029, 2.026, 8.597], [2.89, 4.322, 14.731], [9.2, 10.286, 5.846], [0.817, 9.49, 9.309], [1.563, 3.737, 9.172], [1.393, 9.541, 10.895], [9.614, 5.577, 7.507], [7.989, 8.53, 14.963], [4.237, 3.193, 12.213], [9.706, 2.547, 9.392], [6.267, 6.156, 8.036], [2.832, 3.265, 16.023], [4.55, 5.86, 6.126], [2.437, 0.249, 11.233], [10.116, 6.56, 5.139], [7.469, 5.895, 5.82], [5.995, 3.833, 6.597], [8.076, 2.392, 7.054], [6.141, 0.552, 9.296], [3.08, 3.525, 13.32], [9.087, 5.544, 5.931], [8.872, 3.548, 10.36], [3.85, 4.76, 8.297], [2.269, 8.2, 10.901], [1.441, 5.006, 14.728], [6.476, 6.336, 10.693], [2.429, 6.796, 11.701], [6.465, 2.39, 7.079], [8.162, 2.695, 11.548], [0.258, 6.556, 9.683], [10.272, 6.016, 11.17], [2.887, 4.952, 19.913], [4.514, 6.885, 16.279], [4.574, 0.813, 21.546], [8.066, 2.075, 23.125], [8.541, 5.702, 17.902], [3.19, 8.735, 14.139], [0.846, 1.181, 19.527], [6.312, 3.226, 23.554], [0.742, 7.962, 17.908], [0.863, 6.337, 19.399], [9.812, 4.66, 22.022], [9.879, 7.41, 20.039], [4.574, 6.062, 21.54], [9.819, 0.784, 23.499], [1.063, 0.818, 21.541], [4.568, 7.322, 23.122], [8.483, 3.336, 17.007], [9.114, 5.715, 15.18], [9.822, 8.475, 23.552], [8.07, 8.791, 21.739], [4.571, 8.789, 21.733], [6.184, 10.463, 19.794], [3.31, 7.037, 12.996], [4.567, 2.075, 23.125], [2.494, 2.28, 19.344], [4.475, 6.594, 19.486], [9.8, 10.188, 19.784], [2.988, 3.904, 18.167], [4.452, 9.606, 12.654], [1.064, 2.075, 23.124], [4.18, 5.267, 14.999], [1.063, 3.542, 21.732], [1.066, 7.326, 23.119], [9.666, 2.274, 19.328], [1.403, 9.229, 13.43], [7.985, 1.712, 15.763], [6.323, 0.784, 23.496], [4.566, 3.536, 21.73], [2.816, 6.033, 23.484], [9.819, 9.912, 22.025], [8.062, 6.068, 21.542], [2.815, 4.656, 22.02], [8.064, 3.541, 21.734], [1.058, 6.066, 21.539], [2.955, 0.274, 14.869], [3.982, 10.515, 17.618], [6.225, 7.477, 19.838], [8.19, 7.027, 16.266], [4.497, 7.983, 17.963], [2.816, 8.473, 23.55], [5.094, 8.345, 14.934], [4.378, 0.956, 19.348], [6.437, 6.233, 16.092], [6.317, 6.033, 23.498], [9.74, 4.804, 19.925], [6.316, 8.474, 23.555], [2.649, 8.92, 18.046], [6.322, 9.908, 22.028], [8.074, 0.817, 21.543], [8.001, 0.745, 19.383], [8.042, 6.802, 19.585], [6.315, 4.66, 22.024], [6.887, 4.893, 19.734], [9.814, 3.226, 23.552], [2.816, 0.783, 23.492], [8.068, 7.322, 23.126], [2.815, 3.224, 23.55], [6.225, 2.89, 15.508], [2.777, 8.017, 16.033], [1.069, 8.792, 21.728], [9.813, 6.034, 23.494], [2.82, 9.908, 22.025], [2.81, 10.182, 19.873], [8.828, 9.182, 10.114], [8.451, 8.272, 17.908], [6.363, 0.398, 15.619], [8.326, 3.86, 18.886], [7.284, 8.674, 11.726], [10.224, 9.492, 15.799], [6.626, 9.471, 13.885], [6.583, 4.672, 14.364], [10.187, 1.924, 15.598], [6.856, 6.596, 13.308], [2.616, 7.491, 19.546], [4.442, 1.442, 16.0], [8.496, 3.324, 14.128], [10.381, 4.189, 15.908], [4.579, 2.478, 17.986], [9.983, 9.442, 17.565], [0.696, 0.472, 14.27], [4.3, 5.424, 17.809], [10.385, 9.643, 11.502], [8.209, 0.89, 13.736], [8.53, 0.475, 17.418], [7.077, 2.442, 19.132], [1.165, 4.838, 17.806], [1.121, 10.575, 17.859]]}, "run_times": ["melt and quench of 2 cells with the learned potential PET-MAD, 64 runs (169 atoms): 2,095 to 5,695 s each on 4 vCPUs (AMD EPYC, Intel Xeon).", "r²SCAN relaxation, 127 runs (169 atoms): 546 to 6,864 s each on 16 vCPUs (AMD EPYC, Intel Xeon).", "HSE06 single point, 4 runs (169 atoms): 672 to 1,962 s each on 16 vCPUs (AMD EPYC, Intel Xeon).", "r²SCAN relaxation, with no result as it passed its time limit: 21,604 s on 16 vCPUs (Intel Xeon)."]}